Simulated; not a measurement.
{"formula": "TiS2", "space_group": "P-3m1", "property": "relaxed structure and ground state", "method": {"name": "r²SCANh", "program": "dft", "in_general": "The crystal is relaxed with density functional theory in a plane-wave PAW code, using r²SCANh, a hybrid of r²SCAN with a tenth of exact exchange, with spin. DFT starts from a learned potential's guess (PET-MAD or PET-OMat) where that lies near the starting structure, and from the starting structure too where the guess goes far. A few collinear magnetic orders are tried wherever a moment survives, and the relaxation keeps the starting symmetry unless such an order lowers it. All this is at 0 K, for perfectly ordered crystals, without zero-point energy, spin–orbit coupling, a Hubbard U or long-range dispersion forces. Here r²SCAN relaxes each crystal first and searches its magnetic orders. r²SCANh then relaxes it again on a coarser k-mesh, and its energy is corrected to the usual mesh by the change that r²SCAN shows between the two. That leaves an error of about 2 meV per atom in an insulator, and up to 20 in a metal. Where both functionals give a crystal no moments and a gap of over 0.15 eV, and r²SCAN shows that the coarser mesh displaces its structure, that is corrected in the same way."}, "values": {"volume_Å3_per_atom": 20.28, "density_g_per_cm3": 3.06, "band_gap_eV": 0.73, "least_direct_gap_eV": 1.13, "magnetic_order": "none"}, "structure": {"cell": {"a": 3.425, "c": 5.99}, "sites": [["Ti", "1a", 0, 0, 0], ["S", "2d", "1/3", "2/3", 0.2328]], "relaxed_in": "r²SCANh", "starting_structure": "a measured one from the Crystallography Open Database", "before_relaxation": {"space_group": "P-3m1", "cell": {"a": 3.412, "c": 5.695}, "sites": [["Ti", "1a", 0, 0, 0], ["S", "2d", "1/3", "2/3", 0.25]]}}, "measured": ["Measured at an unlisted temperature: a = 3.412 Å and c = 5.695 Å (Ehrlich, Zeitschrift für anorganische und allgemeine Chemie 260, 1, 1949; COD 1537865). The relaxed volume is 6.0% larger. In the measured cell, the relaxed fractional coordinates put every atom within 0.10 Å of its measured place."], "notes_on_the_results": {"notes": ["Relaxed TiS₂: space group P-3m1, 3 atoms in the primitive cell, 20.28 Å³ per atom, 3.06 g/cm³", "Neighbours: Ti has 6 S at 2.42 Å [TiS₆ octahedron]. S has 3 Ti at 2.42 Å. The shortest Ti–Ti distance is 3.42 Å.", "The strongest bonds, judged by their lengths, form layers, and the shortest contact between those is S–S at 3.76 Å.", "Formation energy: −1.541 eV per atom, from hcp Ti (space group P6_3/mmc) and orthorhombic S₈ (space group Fddd).", "Magnetism: no moments. No lower state with moments came from a search in r²SCAN, or from a start with high spins in r²SCANh.", "r²SCAN had relaxed the crystal to 20.20 Å³ per atom.", "Band gap (r²SCANh): 0.73 eV, indirect, from Γ to L. The least direct gap is 1.13 eV, at Γ. On this structure r²SCAN's gap is 0.24 eV, and its least direct gap is 0.64 eV."]}, "run_times": {"this_calculation": ["r²SCAN single point, 8 runs: from 3 s (3 atoms, 196 k-points, spin-polarised) to 5 s (6 atoms, 144 k-points, spin-polarised, light settings) on 4 vCPUs (AMD EPYC), summing to 28 s.", "r²SCAN relaxation, 2 runs (3 atoms): 5 s (375 k-points, 7 steps) and 5 s (847 k-points, 3 steps) on 4 vCPUs (AMD EPYC).", "r²SCANh single point, 3 runs (3 atoms): from 4 s (196 k-points) to 6 s (196 k-points, spin-polarised) on 16 vCPUs (AMD EPYC), summing to 15 s.", "r²SCANh single point, 3 runs (3 atoms): from 6 s (288 k-points) to 18 s (196 k-points, spin-polarised) on 16 vCPUs, summing to 34 s.", "PBEsol+U single point (3 atoms, 75 k-points, spin-polarised): 2 s on 4 vCPUs (AMD EPYC).", "r²SCANh relaxation (3 atoms, 196 k-points, 6 steps): 9 s on 16 vCPUs (AMD EPYC).", "r²SCAN single point with band energies, 2 runs (3 atoms, 450 k-points): 3 s (bands at 21 k-points) and 5 s (bands at 238 k-points) on 4 vCPUs (AMD EPYC).", "Together these used 19 vCPU-minutes."]}}